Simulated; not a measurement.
{"formula": "CaRhZnGa2", "space_group": "I-4m2", "property": "plasma frequency and Fermi velocity", "method": {"name": "r²SCAN", "program": "The DFT code and BoltzTraP2 26.3.1", "known_error": "In our tests on 28 metals, its plasma frequencies missed the measured ones by 13% in the median and were mostly too high, most of all in the magnets Fe and FeSn, at 1.7 and 2.6 times the measured."}, "notes": ["BoltzTraP2 interpolated the bands from 210 irreducible k-points. The sums over the Fermi surface are at 300 K, without spin–orbit coupling. The plasma frequency is Drude's, unscreened. All electrons are taken to have one mean free path λ, which isn't calculated. Correlations that make electrons heavier are left out."], "values": {"plasma_frequency_eV": 5.53, "rms_fermi_velocity_1e5_m_per_s": 6.49, "resistivity_times_mean_free_path_1e-16_ohm_m2": 11.0, "lowest_plasma_frequency_eV": 4.7, "highest_plasma_frequency_eV": 5.9, "resistivity_times_mean_free_path_along_best_axis_1e-16_ohm_m2": 9.9, "resistivity_times_mean_free_path_along_worst_axis_1e-16_ohm_m2": 14.3}, "structure": {"cell": {"a": 4.122, "c": 10.741}, "sites": [["Ca", "2a", 0, 0, 0], ["Rh", "2c", 0, 0.5, 0.25], ["Zn", "2d", 0, 0.5, 0.75], ["Ga", "4e", 0, 0, 0.3812]], "relaxed_in": "r²SCAN", "starting_structure": "a calculated one from the Open Quantum Materials Database"}, "ground_state": {"method": "r²SCAN", "program": "dft", "energy_above_hull_meV_per_atom": 75, "magnetic_order": "none"}, "notes_on_the_results": {"notes": ["The plasma frequency is 5.90 eV in the ab plane and 4.70 along c, with a root mean square of 5.53. On their own k-mesh, these sums have 0.51 states per eV and atom at the Fermi level.", "The resistivity times λ is 9.90 × 10⁻¹⁶ Ω m² in the ab plane and 14.3 along c, with a harmonic mean of 11.0."]}, "run_times": {"this_property": ["r²SCAN single point with band energies, 3 runs (5 atoms, 512 k-points): from 16 s (bands at 89 k-points) to 30 s (bands at 320 k-points) on 4 vCPUs (AMD EPYC), summing to 70 s.", "BoltzTraP2, band interpolation and Boltzmann transport, 2 runs (5 atoms, 5 bands): 7 s (89 irreducible k-points) and 9 s (210 irreducible k-points) on 4 vCPUs (AMD EPYC).", "Together these used 5.7 vCPU-minutes."]}}